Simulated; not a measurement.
{"formula": "V5O4(BO3)2", "space_group": "P2_12_12", "property": "refractive index and optical absorption", "method": {"name": "r²SCAN+U by independent particles, moved to HSE06's gap, without excitons, local fields, phonons or spin–orbit coupling", "program": "dft", "known_error": "We have no test on magnets, and in our tests on 54 other crystals with direct gaps over 1.2 eV, it missed the refractive index measured below the gap by 3% on average."}, "notes": ["HSE06 can hold up moments and open a false gap in a compound that is really a metal, as many with one d electron or a mixed valence are.", "The onsets share the error of HSE06's gap. In our tests on seven magnetic oxides of Ti or V, HSE06's gap was 0.9 to 2.2 eV wider than the measured one.", "The remaining notes are on the crystal's structure and ground state.", "In our tests on oxides, the gap in r²SCAN with a U missed measured ones by 0.5 eV on average, and was about as often too wide as too narrow.", "r²SCAN+U can choose the wrong magnetic order, or give one to a crystal that really has none.", "With a U, an order of the d orbitals can distort a crystal far more than it really does."], "caution": "Some of these results are doubtful; see the notes after them.", "values": {"refractive_index_at_long_wavelengths": 2.14, "electronic_permittivity": 4.59, "refractive_index_at_589_nm": 1.96, "refractive_index_at_589_nm_by_polarisation": {"along a": 2.27, "along b": 1.28, "along c": 2.17}, "birefringence_at_long_wavelengths": 0.08, "birefringence_at_589_nm": 0.999, "abbe_number": null, "onset_of_direct_absorption_at_1_per_μm_eV": 1.71, "onset_above_band_gap_eV": 0.01, "onset_of_direct_absorption_at_10_per_μm_eV": 1.92, "direct_absorption_at_589_nm_per_μm": 1.7, "efficiency_of_an_ideal_solar_cell_0.5_μm_thick_by_direct_absorption_percent": 27.7}, "structure": {"cell": {"a": 9.298, "b": 12.236, "c": 3.042}, "sites": [["V", "2a", 0, 0, 0.0226], ["V", "4c", 0.0137, 0.2906, 0.0159], ["V", "4c", 0.2455, 0.6109, 0.5047], ["B", "4c", 0.2159, 0.8569, 0.514], ["O", "4c", 0.1092, 0.1482, 0.9817], ["O", "4c", 0.1215, 0.589, 0.0092], ["O", "4c", 0.1317, 0.7633, 0.5172], ["O", "4c", 0.1377, 0.3455, 0.4938], ["O", "4c", 0.1527, 0.9577, 0.5175]], "relaxed_in": "r²SCAN+U (U = 1 eV on V)", "starting_structure": "a calculated one from the Materials Project"}, "ground_state": {"method": "r²SCAN+U", "program": "dft", "energy_above_hull_meV_per_atom": 39, "magnetic_order": "antiferromagnetic"}, "notes_on_the_results": {"notes": ["Every transition is moved up by 1.08 eV, which makes the least direct gap 1.71 eV, as in HSE06. That is also its band gap, to within 0.02 eV.", "The transition across r²SCAN+U's least direct gap is weak: its Kane energy 2|p|²/m is 0.01 eV, as a mean over polarisations (0.02 along a, 0.01 along b and 0.00 along c). Several states lie at each end, and the Kane energy is summed over those at one end. No transition at that point up to 3.0 eV higher has a mean Kane energy of 1 eV.", "The polarisations' onsets lie close together: their spread, from where one reaches 1 per μm to where all do, is 0.06 eV.", "Up to 9 eV, the mean ε₂, smoothed by 0.1 eV, has 5 peaks, of which the lowest in energy and the most prominent are 1.9 at 1.9 eV, 0.95 at 3.2 eV, 1.4 at 4.3 eV and 3.7 at 5.6 eV.", "Light of 589 nm lies above the direct gap, so the index there is the real part of a complex one, which we haven't tested and which can change fast with the wavelength. The mean index doesn't rise from 656 nm to 486, where it is 2.25 and 2.17, so it has no Abbe number.", "Sunlight (AM1.5G) offers 22.7 mA/cm² above the band gap of 1.69 eV, of which a film 500 nm thick on a mirror, with no reflection at its front, absorbs 21.6. With only the radiative loss of a perfect absorber with that gap, a film's efficiency would be 27.7%. That is as uncertain as the absorption near the edge.", "The shift exceeds the gap that it corrects, so the strength of the absorption near the edge is uncertain. Where that absorption is strong, the index is uncertain too, even at long wavelengths. In a magnet one shift for all transitions is crude, and those within an ion's own shell, which colour many such crystals, are missing.", "The remaining notes are on the crystal's structure and ground state.", "The crystal's relaxation began in space group Pbam with 34 atoms in the primitive cell, and didn't keep that symmetry.", "Against the structure on which the magnetic orders were first compared, the lowest one's relaxation shifts atoms by up to 0.08 Å."]}, "run_times": {"this_property": ["HSE06 single point with band energies (68 atoms, 12 k-points, bands at 6 k-points, spin-polarised): 2.5 min on 32 vCPUs (AMD EPYC).", "r²SCAN+U single point with independent-particle optics (68 atoms, 80 k-points, 40-point k-mesh for the optics, 528 bands, k·p interpolation between the k-points, spin-polarised): 6.4 min on 16 vCPUs (AMD EPYC).", "r²SCAN+U single point with independent-particle optics (68 atoms, 80 k-points, 1 k-point for the optics, 182 empty bands, spin-polarised): 12 min on 16 vCPUs (AMD EPYC).", "Together these used 6.3 vCPU-hours."]}}